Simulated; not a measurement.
{"formula": "Al3CrS6", "space_group": "R3", "property": "altermagnetism and spin splitting", "method": {"name": "r²SCAN", "program": "dft", "known_error": "Its classing of a given order agreed with a second analysis for all 137 antiferromagnets in our tests, so it is as sure as the calculated order and structure."}, "notes": ["These values belong to the calculated collinear order, which may well not be the real one, and another order would have others.", "The remaining notes are on the crystal's structure and ground state.", "r²SCAN can choose the wrong magnetic order, or give one to a crystal that really has none."], "caution": "The crystal's structure or ground state is in some doubt; see the notes after the results.", "structure": {"cell": {"a": 6.009, "c": 16.947}, "sites": [["Al", "3a", 0, 0, 0], ["Al", "3a", 0, 0, 0.1782], ["Al", "3a", 0, 0, 0.4976], ["Cr", "3a", 0, 0, 0.8225], ["S", "9b", 0.0099, 0.3216, 0.0878], ["S", "9b", 0.0208, 0.6771, 0.5778]], "relaxed_in": "r²SCAN", "starting_structure": "a calculated one from the Alexandria database"}, "values": {"is_altermagnet": false, "largest_spin_moment_within_a_sphere_μB": 2.71}, "ground_state": {"method": "r²SCAN", "program": "dft", "energy_above_hull_meV_per_atom": 38, "magnetic_order": "antiferromagnetic"}, "notes_on_the_results": {"notes": ["In the calculated order, spins are opposed in 2/3 of the Cr–Cr pairs at 6.01 Å and in 2/3 at 6.63 Å. The real crystal's pattern can be another.", "It isn't an altermagnet, since a translation takes one spin's atoms to the other's, which makes the two spins' bands the same at every k-point. None of the orders that were searched is one.", "The remaining notes are on the crystal's structure and ground state.", "Without a U, the gap in r²SCAN of a compound with moments on an open d shell can be several times too narrow."]}}